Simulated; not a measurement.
{"formula": "AlP", "space_group": "P6_3/mmc", "property": "Seebeck coefficient against doping and temperature", "of": {"carriers": "holes"}, "method": {"name": "Boltzmann equation at a constant relaxation time, on r²SCAN's bands with spin–orbit coupling", "program": "The DFT code and BoltzTraP2 26.3.1", "known_error": "In our tests on six undoped semimetals at 300 K, it had the wrong sign in four, and missed the measured coefficients by 9 to 177 μV/K. In later tests with the DFT code on ScAs and WSi₂, whose bands overlap by over 1 eV, it had the right signs, and missed their small coefficients by up to 7 μV/K. Our only test on a doped crystal whose bands overlap by over 0.1 eV in r²SCAN was Cu₃SbSe₄, which is really a semiconductor, and there it missed measured coefficients by up to 340 μV/K."}, "notes": ["Each mass is that of one parabolic band with as many holes and the same conductivity or Seebeck coefficient. Those are of the holes alone, and count the undoped crystal's own among them.", "The values without an axis are for grains of all orientations side by side.", "While one sign of carrier conducts, the coefficient depends on how the relaxation time changes with energy, and not on its length. The second set of values has scattering in proportion to the density of states, which in doped crystals missed measurements by more, nearly always falling short, and sometimes had the wrong sign. Among undoped semimetals it had the measured sign in CoSi, NbP, NbAs, TaAs and ScAs, but on r²SCAN's bands not in Fe₂VAl.", "Doping only moves the Fermi level in the static crystal's bands, which is crude at 10²¹ per cm³. Phonon drag and polarons are left out, and whether the crystal can be so doped or so heated isn't calculated."], "caution": "Some of these results are doubtful; see the notes after them.", "values": {"seebeck_coefficient_microvolt_per_K": null}, "structure": {"cell": {"a": 3.598, "c": 5.705}, "sites": [["Al", "2a", 0, 0, 0], ["P", "2c", "1/3", "2/3", 0.25]], "relaxed_in": "r²SCAN", "starting_structure": "a calculated one from the Materials Cloud three-dimensional crystals database, as copied in the data set Massive Atomic Diversity"}, "ground_state": {"method": "r²SCAN", "program": "dft", "energy_above_hull_meV_per_atom": 309, "magnetic_order": "none"}, "notes_on_the_results": {"notes": ["The interpolation puts a band edge 47 meV beyond every calculated level, which is more than our check allows. So the figures are only a guide, and aren't counted as this crystal's values.", "The undoped crystal's own electrons and holes change the coefficient by 10 μV/K or more up to 10²⁰ per cm³ at 300 K, up to 10²¹ at 600 K and up to 10²¹ at 900 K, and the second set's often at heavier doping and lower temperature too. Those values hang on the overlap, and on giving electrons and holes the same relaxation time. r²SCAN can close a real gap.", "The bands have an overlap of 1.78 eV, against an overlap of 1.78 eV without spin–orbit coupling. A narrow gap or an overlap can change much with the method, and these results with it.", "Within 0.3 eV of their top, the valence bands have maxima at Γ (one valley).", "BoltzTraP2 interpolated the bands from 680 k-points that symmetry leaves distinct, and misses further points in and around the overlap by about 7 meV.", "If the real crystal has a gap, even HSE06 may leave it too narrow or closed, since the structure was relaxed without one, which can move the bonds that set it.", "The undoped values hang on the overlap, and the coefficient above all on the assumption that electrons and holes have the same relaxation time. At 600 and 900 K the two sets disagree even in its sign, so the bands alone don't settle it.", "The highest power factor is sought among the dopings of 10¹⁷ to 10²¹ per cm³ that give the coefficient the carriers' own sign, and leave the Fermi level within 0.5 eV of the overlap. At 300, 600 and 900 K it is still rising at one of those limits. At 300, 600 and 900 K its coefficient is under 100 μV/K in size, so the carriers' own conduction of heat would leave a poor thermoelectric.", "The remaining notes are on the crystal's structure and ground state.", "The crystal lies 309 meV per atom above another structure of this formula, a measured one (COD 9008831) in space group F-43m."]}, "run_times": {"this_property": ["r²SCAN+SOC single point with band energies, 4 runs (4 atoms, 1,152 k-points): from 7 s (bands at 64 k-points) to 14 s (bands at 291 k-points) on 16 vCPUs (AMD EPYC), summing to 37 s.", "BoltzTraP2, band interpolation and Boltzmann transport (4 atoms, 7 bands, 680 irreducible k-points): 83 s on 4 vCPUs (AMD EPYC).", "BoltzTraP2, band interpolation and search for valleys (4 atoms, 7 bands, 680 irreducible k-points): 65 s on 4 vCPUs (AMD EPYC).", "Together these used 20 vCPU-minutes."]}}